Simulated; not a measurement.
{"formula": "K3NaSn3Se8", "space_group": "P4/nbm", "property": "relaxed structure and ground state", "method": {"name": "optB88-vdW", "program": "VASP 6.6.1", "in_general": "The crystal is relaxed with density functional theory in VASP, a plane-wave PAW code, using optB88-vdW, a nonlocal van der Waals functional, with spin. DFT starts from a learned potential's guess (PET-MAD or PET-OMat) where that lies near the starting structure, and from the starting structure too where the guess goes far. A few collinear magnetic orders are tried wherever a moment survives, and the relaxation keeps the starting symmetry unless such an order lowers it. All this is at 0 K, for perfectly ordered crystals, without zero-point energy, spin–orbit coupling or a Hubbard U. VASP gives the energies, forces and stresses, and our own optimiser moves the atoms and the cell, with the stress corrected for the finite cutoff."}, "values": {"volume_Å3_per_atom": 30.58, "density_g_per_cm3": 4.08, "formation_energy_eV_per_atom": -0.815, "band_gap_eV": 1.26, "least_direct_gap_eV": 1.26, "magnetic_order": "none"}, "structure": {"origin_choice": 2, "cell": {"a": 8.147, "c": 13.822}, "sites": [["K", "2a", 0.25, 0.25, 0], ["K", "4g", 0.25, 0.25, 0.2742], ["Na", "2c", 0.75, 0.25, 0], ["Sn", "2d", 0.75, 0.25, 0.5], ["Sn", "4h", 0.75, 0.25, 0.2435], ["Se", "8m", 0.065, 0.935, 0.1436], ["Se", "8m", 0.0818, 0.9182, 0.624]], "relaxed_in": "optB88-vdW", "starting_structure": "a measured one from the Crystallography Open Database", "before_relaxation": {"space_group": "P4/nbm", "origin_choice": 2, "cell": {"a": 8.121, "c": 13.672}, "sites": [["K", "2a", 0.25, 0.25, 0], ["K", "4g", 0.25, 0.25, 0.2773], ["Na", "2c", 0.75, 0.25, 0], ["Sn", "2d", 0.75, 0.25, 0.5], ["Sn", "4h", 0.75, 0.25, 0.2458], ["Se", "8m", 0.0689, 0.9311, 0.1473], ["Se", "8m", 0.0858, 0.9142, 0.622]]}}, "measured": ["Measured at an unlisted temperature: a = 8.121 Å and c = 13.672 Å (Chen et al., Acta Crystallographica C, 2000; COD 2011406). The relaxed volume is 1.8% larger. In the measured cell, the relaxed fractional coordinates put every atom within 0.07 Å of its measured place."], "notes_on_the_results": {"notes": ["Relaxed K₃NaSn₃Se₈: space group P4/nbm, 30 atoms in the primitive cell, 30.58 Å³ per atom, 4.08 g/cm³", "Neighbours: K1 has 8 Se at 3.58 Å. K2 has 8 Se (4 at 3.34 and 4 at 3.48 Å). Na has 4 Se at 2.91 Å [NaSe₄ tetrahedron, angles 94 to 118°]. Sn1 and Sn2 have 4 Se at 2.54 to 2.67 Å [SnSe₄ tetrahedron, angles 93 to 116°]. Se1 has 1 Sn at 2.54 Å, 1 Na at 2.91 Å and 4 K (2 at 3.48 and 2 at 3.58 Å). Se2 has 2 Sn at 2.59 and 2.67 Å (85° apart) and 2 K at 3.34 Å. The shortest Na–Sn distance is 3.37 Å, Sn–Sn 3.55 Å and K–K 3.79 Å.", "Formation energy: −0.815 eV per atom, from bcc K (space group Im-3m), bcc Na (space group Im-3m), grey Sn (space group Fd-3m) and trigonal Se (space group P3_121).", "Magnetism: no moments survive from a start with parallel spins.", "Band gap (optB88-vdW): 1.26 eV, direct, at Γ."]}, "run_times": {"this_calculation": ["The learned potential PET-MAD, first guess at the structure, which DFT may not use (30 atoms): 18 s on 4 vCPUs (AMD EPYC).", "VASP, optB88-vdW single point, 2 runs (30 atoms): 4.2 min (36 k-points) and 4.4 min (8 k-points, spin-polarised, light settings) on 32 vCPUs (AMD EPYC).", "The learned potential PET-OMat, finite-difference Hessian to precondition DFT's relaxation (30 atoms): 16 s on 4 vCPUs (AMD EPYC).", "VASP, optB88-vdW relaxation (30 atoms, 8 k-points, 4 steps): 9.1 min on 32 vCPUs (AMD EPYC).", "VASP, optB88-vdW single point with band energies (30 atoms, 18 k-points, bands at 69 k-points): 16 min on 32 vCPUs (AMD EPYC).", "Together these used 18 vCPU-hours."]}}